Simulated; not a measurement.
{"formula": "La3PdO6", "space_group": "R-3", "property": "lattice thermal conductivity", "of": {"temperature_K": 600}, "method": {"name": "the phonons' Boltzmann equation with three-phonon, four-phonon and isotope scattering but none by spins, and wave-like tunnelling between branches, on forces from r²SCAN", "program": "The DFT code, phono3py 4.13 and FourPhonon 1.3, with our own scripts for the force constants", "known_error": "In our test of r²SCAN near 300 K on 7 crystals with such strongly damped phonons, it was typically a factor of 1.4 from the measured value, and mostly too low. None of those was a metal or a magnet, or held hydrogen."}, "notes": ["The crystal is taken as perfectly ordered, and any mixing of its elements on one kind of site, as in a solid solution, would usually lower the conductivity, and greatly if their masses differ widely.", "The conductivity is a mean over directions, for the perfect lattice as it is at 0 K, whether or not that survives to this temperature.", "The force constants were fitted to the forces in 36 randomly displaced supercells, with Born charges found by perturbation theory with PBEsol+U, on the crystal as relaxed in that, with a U of 3.5 eV on Pd.", "The forces are those of the antiferromagnetic state that was calculated, at 0 K. Heat that the spins carry is left out, and so is their scattering of phonons. That scattering would lower the lattice's part, above all where the spins are disordered. In our test at 300 K, MnF₂, MnO and MnTe, and NiO and Fe₂O₃ with a U, came out at 0.7 to 1.4 times their measured conductivities, but Cr₂O₃ at 3.4 times.", "The strongest bonds set the cubic forces' share, which says little of a loosely held atom.", "The carriers' medians are weighted by the heat that each mode carries, and that of the free path needn't be the product of the other two. These medians follow whichever modes still carry the heat, so more scattering can raise them.", "Branches are counted from the lowest at each wavevector.", "The phonons' mesh has 375 wavevectors, and a listed mode's share of the heat is that of all its equivalent wavevectors together. The modes nearest Γ also stand for the longer waves that the mesh misses, so their shares, and those of the lowest frequencies, depend on the mesh.", "Tunnelling between branches is in the conductivity, and is left out of the shares of the heat and of the medians.", "An element's sites are numbered in the order in which the structure lists them.", "The heat capacity and the diffusivity too are the vibrations' alone.", "Wavevectors q are in the reciprocal axes of the conventional cell.", "The remaining notes are on the crystal's structure and ground state.", "r²SCAN can choose the wrong magnetic order, or give one to a crystal that really has none."], "caution": "Some of these results are doubtful; see the notes after them.", "values": {"conductivity_W_per_m_K": 2.7, "conductivity_by_axis_W_per_m_K": {"a": 2.9, "b": 2.9, "c": 2.2}, "isotopically_pure_conductivity_W_per_m_K": 2.7, "conductivity_in_100_nm_grains_W_per_m_K": 2.0, "conductivity_by_axis_within_one_100_nm_grain_W_per_m_K": {"a": 2.2, "b": 2.2, "c": 1.7}, "frequency_below_which_heat_is_carried_in_100_nm_grains_cm-1": {"50%": 54, "90%": 162}, "percent_of_heat_by_the_lowest_three_branches_in_100_nm_grains": 71, "lattice_thermal_diffusivity_mm2_per_s": 1.0, "isochoric_heat_capacity_MJ_per_m3_K": 2.56, "heat_carriers": {"median_free_path_nm": 29, "median_speed_km_per_s": 2.7, "median_lifetime_ps": 8.8, "percent_of_heat_capacity_that_carries_half_the_heat": 0.41}, "frequency_below_which_heat_is_carried_cm-1": {"50%": 45, "90%": 140}, "percent_of_heat_by_frequency_cm-1": {"0 to 20": 9, "20 to 40": 21, "40 to 60": 37, "60 to 80": 12, "80 to 100": 5, "100 to 120": 4, "120 to 140": 3, "140 to 160": 3, "160 to 180": 2, "180 to 200": 1, "over 200": 5}, "percent_of_heat_by_branch": {"1": 22, "2": 31, "3": 26, "4": 2, "5": 2, "6": 1, "7 to 60": 17}, "modes_that_carry_the_most_heat": [{"branch": 3, "at": "q = (1/5, 0, 0)", "equivalent_wavevectors": 6, "frequency_cm-1": 44, "speed_km_per_s": 5.8, "lifetime_ps": 17, "percent_of_heat": 10.8}, {"branch": 2, "at": "q = (1/5, 0, 0)", "equivalent_wavevectors": 6, "frequency_cm-1": 23, "speed_km_per_s": 3.0, "lifetime_ps": 39, "percent_of_heat": 6.7}, {"branch": 1, "at": "q = (1/5, 0, 0)", "equivalent_wavevectors": 6, "frequency_cm-1": 20, "speed_km_per_s": 2.6, "lifetime_ps": 34, "percent_of_heat": 4.1}, {"branch": 3, "at": "q = (0, 1/5, 1/5)", "equivalent_wavevectors": 6, "frequency_cm-1": 54, "speed_km_per_s": 5.2, "lifetime_ps": 9.7, "percent_of_heat": 4.1}, {"branch": 3, "at": "q = (1/5, 0, 1/5)", "equivalent_wavevectors": 6, "frequency_cm-1": 54, "speed_km_per_s": 5.2, "lifetime_ps": 7.7, "percent_of_heat": 3.3}, {"branch": 2, "at": "q = (0, 1/5, 1/5)", "equivalent_wavevectors": 6, "frequency_cm-1": 29, "speed_km_per_s": 2.9, "lifetime_ps": 20, "percent_of_heat": 2.7}, {"branch": 1, "at": "q = (0, 0, 1/5)", "equivalent_wavevectors": 2, "frequency_cm-1": 18, "speed_km_per_s": 2.6, "lifetime_ps": 61, "percent_of_heat": 2.5}, {"branch": 2, "at": "q = (0, 0, 1/5)", "equivalent_wavevectors": 2, "frequency_cm-1": 18, "speed_km_per_s": 2.6, "lifetime_ps": 61, "percent_of_heat": 2.5}], "heat_capacity_weighted_anharmonic_linewidth_percent_of_frequency": 4.9, "cubic_forces_at_classical_thermal_displacements_percent_of_harmonic": 22, "four_phonon_percent_of_heat_carrying_phonons_scattering": 8, "tunnelling_percent_of_conductivity": 21}, "structure": {"cell": {"a": 10.323, "c": 10.087}, "sites": [["La", "18f", 0.0501, 0.2682, 0.168], ["Pd", "3a", 0, 0, 0], ["Pd", "3b", 0, 0, 0.5], ["O", "18f", 0.0341, 0.2124, 0.9039], ["O", "18f", 0.0437, 0.1917, 0.3971]], "relaxed_in": "r²SCAN", "starting_structure": "a calculated one from the Alexandria database"}, "ground_state": {"method": "r²SCAN", "program": "dft", "energy_above_hull_meV_per_atom": 93, "magnetic_order": "antiferromagnetic"}, "notes_on_the_results": {"notes": ["The conductivity would be 7% higher without four-phonon scattering, and unchanged in the relaxation-time approximation.", "Our own correction for the longest sound waves, which phono3py's mesh samples poorly, gives 15% of the conductivity.", "The grains' walls are taken to scatter every phonon. The conductivity in grains includes 0.55 W/(m K) of tunnelling, which was calculated again with the walls' scattering added to the modes' widths. The values by axis within one grain include tunnelling.", "Tunnelling isn't calculated again for the mean values without four-phonon scattering and with one isotope of each element, but is held at 0.55 W/(m K).", "By the fitted force constants, the lowest optical mode at Γ is 88 cm⁻¹, moving the atoms mostly perpendicular to c, with 81% of its kinetic energy on La and 16% on Pd (15% on Pd1); and the lowest mode of the waves that double the cell, at q = (1/2, 0, 1/2), is 60 cm⁻¹, moving the atoms mostly perpendicular to c, with 78% of its kinetic energy on La and 12% on Pd (12% on Pd1). A mode can be low because its atoms are heavy, so these shares needn't show which atom is held most loosely.", "At 600 K its phonons are strongly damped. Heat then also shifts their frequencies, which is left out, and can change the value by a third or more.", "A separate calculation of its harmonic spectrum, by frozen waves, found no imaginary mode at its own wavevectors.", "The remaining notes are on the crystal's structure and ground state.", "Without a U, the gap in r²SCAN of a compound with moments on an open d shell can be several times too narrow."]}, "run_times": {"this_property": ["Drawing of randomly displaced supercells: 3 s on 4 vCPUs (Intel Xeon).", "r²SCAN single point, 40 runs (spin-polarised): from 36 s (160 atoms, 2 k-points) to 9.6 min (200 atoms, 2×2×2 k-mesh) on 16 vCPUs, summing to 80 min.", "PBEsol+U single point, 2 runs (40 atoms, spin-polarised): 10 s (3×3×3 k-mesh) and 28 s (81 k-points) on 16 vCPUs (AMD EPYC).", "PBEsol+U relaxation (40 atoms, 3×3×3 k-mesh, spin-polarised, 7 steps): 16 s on 16 vCPUs (AMD EPYC).", "PBEsol+U single point with band energies, 2 runs (40 atoms, 81 k-points, spin-polarised): 45 s (bands at 30 k-points) and 45 s (bands at 36 k-points) on 16 vCPUs (AMD EPYC).", "PBEsol+U DFPT permittivity and Born charges with their ground state (40 atoms, 50 k-points, further k-points of its own for the field's response, spin-polarised): 2.5 min on 16 vCPUs (AMD EPYC).", "phono3py and FourPhonon, phonon Boltzmann transport with three-phonon scattering and randomly sampled four-phonon processes, after a fit of force constants to given forces (20 atoms, 375 three-phonon q-points): 4.2 min on 16 vCPUs (AMD EPYC).", "Together these used 24 vCPU-hours."]}}